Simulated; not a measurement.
{"formula": "TaNbSe4", "space_group": "P-6m2", "property": "a calculation that gave no result", "of": {"calculation": "magnetocrystalline anisotropy", "settings": {"functional": "r2SCAN", "self-consistent": false}}, "method": {"name": "magnetocrystalline anisotropy, for the crystal as relaxed in r²SCAN+rVV10", "program": "dft"}, "notes": ["The remaining notes are on the crystal's structure and ground state.", "r²SCAN+rVV10 can give a metal moments that are too large, or that the real one lacks, and can choose the wrong order."], "caution": "The crystal's structure or ground state is in some doubt; see the notes after the results.", "structure": {"cell": {"a": 3.462, "c": 13.014}, "sites": [["Ta", "1a", 0, 0, 0], ["Nb", "1d", "1/3", "2/3", 0.5], ["Se", "2g", 0, 0, 0.3715], ["Se", "2h", "1/3", "2/3", 0.1278]], "relaxed_in": "r²SCAN+rVV10", "starting_structure": "a calculated one from the Open Quantum Materials Database"}, "ground_state": {"method": "r²SCAN+rVV10", "program": "dft", "energy_above_hull_meV_per_atom": 2, "magnetic_order": "ferromagnetic", "kind_of_order_is_decided_in_this_method": false}, "notes_on_the_results": {"notes": ["The anisotropy is not settled, since the spins' response to spin–orbit coupling could not be solved.", "The remaining notes are on the crystal's structure and ground state.", "The magnetic order is undecided, since the lowest states are too close to rank with confidence."]}, "run_times": {"this_calculation": ["r²SCAN single point with force-theorem magnetic anisotropy, stopped by an error (6 atoms, 363 k-points, spin-polarised): 29 s on 16 vCPUs (AMD EPYC)."]}}